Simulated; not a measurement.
{"formula": "Ti3Bi", "space_group": "P2_1/m", "property": "magnetic moments under pressure", "method": {"name": "r²SCAN, from cells of slightly less and more volume with the shape and atoms relaxed, at 0 K", "program": "dft", "known_error": "In our tests of r²SCAN on three strongly magnetic metals, the net moment's fall with pressure was within 12% of the measured one in two of them, but three times too small in YFe₂, and in 29 crystals whose d ln m/d ln V was 1 or more, another meta-GGA found no magnetic order in half, and typically differed by a factor of two in the rest."}, "notes": ["The values leave out spin–orbit coupling.", "The remaining notes are on the crystal's structure and ground state.", "r²SCAN can give a metal moments that are too large, or that the real one lacks, and can choose the wrong order."], "values": {"log_moment_slope_with_log_volume": 2.16, "hydrostatic_bulk_modulus_GPa": 99.8}, "structure": {"cell": {"a": 5.424, "b": 4.781, "c": 5.873, "beta": 96.73}, "sites": [["Ti", "2e", 0.1269, 0.25, 0.4501], ["Ti", "2e", 0.153, 0.25, 0.9562], ["Ti", "2e", 0.6572, 0.25, 0.2235], ["Bi", "2e", 0.6504, 0.25, 0.7301]], "relaxed_in": "r²SCAN", "starting_structure": "a calculated one from the Open Quantum Materials Database"}, "ground_state": {"method": "r²SCAN", "program": "dft", "energy_above_hull_meV_per_atom": 31, "magnetic_order": "antiferromagnetic"}, "notes_on_the_results": {"notes": ["With 2% less and more volume (steps of 0.02 in ln V), and the shape and atoms relaxed, in the same magnetic order, the pressure changes by +2.09 and −1.90 GPa, which is a bulk modulus of 99.8 GPa. Each 1% of volume changes a by 0.42%, b by 0.25% and c by 0.33%, and the angles too.", "The integral of the spin density's size, which is 0.77 μB per atom, changes by −4.33% when squeezed and by +4.31% when stretched, so d ln m/d ln V is 2.16.", "The remaining notes are on the crystal's structure and ground state.", "The crystal's relaxation began in space group Pmmn with 8 atoms in the primitive cell, and didn't keep that symmetry.", "The crystal lies 31 meV per atom above another structure of this formula, one from our own calculations in space group C2/m."]}, "run_times": {"this_property": ["r²SCAN relaxation in a fixed cell, 9 runs (16 atoms, 294 k-points, spin-polarised): from 58 s (2 steps) to 5.3 min (4 steps) on 16 vCPUs (Intel Xeon), summing to 17 min."]}}